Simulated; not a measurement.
{"title": "Selective deposition: HfCpCl₃ [trichloro(cyclopentadienyl)hafnium] on a layer of the inhibitor SiMe₂(NMe₂)₂ [bis(dimethylamino)dimethylsilane] on amorphous HfO₂ with 6.7 OH per nm²", "layer": {"each_molecule_binds_by": "SiMe₂(NMe₂)₂ + H* → SiC₄H₁₂N* + C₂H₇N", "molecules_in_the_full_cell": 2, "molecules_per_nm2": 1.7, "note": "The layer is taken as given here, whether or not it would form and last at a process's temperature."}, "notation": "A star marks what is bound to the surface, and an inhibitor's group is written as its formula in square brackets.", "series": [{"series": "Selective deposition: HfCpCl₃ [trichloro(cyclopentadienyl)hafnium] on a layer of SiMe₂(NMe₂)₂ [bis(dimethylamino)dimethylsilane] on each surface", "what_changes": "the surface"}, {"series": "Selective deposition: each precursor on a layer of SiMe₂(NMe₂)₂ [bis(dimethylamino)dimethylsilane] on amorphous HfO₂ with 6.7 OH per nm²", "what_changes": "the precursor"}, {"series": "Selective deposition: HfCpCl₃ [trichloro(cyclopentadienyl)hafnium] on a layer of each inhibitor on amorphous HfO₂ with 6.7 OH per nm²", "what_changes": "the inhibitor"}], "method": {"slab": "The slab was cut from a glass that the learned potential PET-MAD-S 1.6 quenched from the melt, and that r²SCAN+rVV10 relaxed to zero stress. Its lower part is held, and carries three split water molecules. That potential placed the water, and annealed the slab, and r²SCAN+rVV10 then chose among several forms. Learned potentials proposed the layer's packing. For this record DFT relaxed all but the 49 held atoms of the slab's 139 (Hf₂₈Si₂C₈H₃₆N₂O₆₃), in a periodic cell of 11.05 by 10.82 Å at 92° (1.19 nm²) that is 32.5 Å high. Those atoms and that height are the full layer's.", "dft": "Plane-wave PAW DFT, with a cutoff of 540 eV (around which the plane waves fade out), the Γ point alone, Gaussian smearing of 0.01 eV and a dipole correction. Each gas is one molecule in a box, at the same cutoff. Structures were converged on r²SCAN+rVV10's own forces, to 0.05 eV/Å, or at worst 0.1, unless a doubt says otherwise, by our optimiser, in which a learned potential only chooses the next point. Each energy is then a single point with a search for lower electronic states, magnetic ones included. The values in HSE06-D3(BJ), optB88-vdW, rev-vdW-DF2 and ωB97M-V are such single points on r²SCAN+rVV10's structures, and not those methods' own minima or saddles.", "search": "The structures were proposed by the potential PET-MAD (PET-MAD-S 1.6, learned from r²SCAN without spin), with D3(BJ) added. For binding, the whole precursor was dropped on the layer from up to 32 starts, and the lowest were briefly annealed with the layer. A reaction's own start counts as bound too, unless the potential's way in to it has a hump that would hinder it. A lower start behind such a hump is noted, or listed as a reaction if it binds by over 1.8 eV. Each search's energies count from the lowest, in DFT, of a few forms of the layer alone, among them any lower one that it had itself made. These reactions were searched, unless a note says otherwise: the sort that is fastest on the clean face and up to two others, at the roomiest places that the layer leaves, and the likeliest of a few sorts of attack on the inhibitor. For each, the precursor was lowered into the layer from up to 32 starts, held with its bonds half made, and annealed. The lowest structures were climbed to saddles, or scanned along those bonds. Where the top was low, the precursor was also drawn back out by stages, to look for a higher point on its way in. DFT then converged the best path's top and its products, but didn't follow the path between them. A saddle has a negative curvature in DFT along the reacting bonds, and may have soft unstable motions besides. Where none was reached, the top is a structure that springs held, without the springs' energy, which can lie above or below the true saddle. Where the way in has a top too, the values are for the one whose free energy at 500 K is estimated to be higher, and each rate takes whichever is higher by its own method and temperature. Where DFT's top came out low enough for the way in to matter, that way was searched again, and its hump is given if DFT has it over 0.1 eV above the top. A second learned potential also annealed some of the best structures, and its structure is used where DFT found that clearly lower. A lower pose or path, or another reaction altogether, may exist.", "warnings": "The optimiser's points go through the program's interface for dynamics, which can warn of a trajectory's energy whenever the search jumps to an unrelated structure. A real change of electronic state at a given structure shows against its single point, and is then listed as a doubt.", "states": "All of these are r²SCAN+rVV10's, unless a key names another method. An atom's number is its place in the cell, and a bonded neighbour is any atom within about 1.3 times the sum of the covalent radii, which at a saddle can be a mere contact. Energies count from the surface before the step, with any arriving gas far away. A slab's gap and edges are those of the whole thin slab at its k-points, surface states and underside included, so they aren't the material's own. The dipole is the whole cell's, and is positive where its positive end is on top. The room above a site is the mean distance to the inhibitors' nearest heavy atom from points 1.5, 3 and 4.5 Å above it, each counted up to 6 Å. Positions are those of the precursor and the atoms that hold it, with the vacuum along +z.", "rates": "Rates are by transition-state theory, from each named method's energies on r²SCAN+rVV10's structures, with a value for each temperature. The spread is the range of the methods' logarithms. rev-vdW-DF2 and optB88-vdW are close kin, so their agreement shows little. Gases are ideal, with their translation, rigid rotation, symmetry number and spin. Calculated vibrations are r²SCAN+rVV10's harmonic ones, of the whole molecule and of the surface's light atoms that it engages. A small imaginary one counts as real, and any under 50 cm⁻¹ is raised to that. Estimated vibrations come from a rule of ours, which turns a gas's rigid motions into soft vibrations and is fitted to calculated ones, so their prefactors are only typical ones. On 919 calculated states, most of them outside that fit, it misses the free energy's thermal part by 12% on average (about 13-fold in a rate at 280 °C), and by far more with bulky ligands, so it's shifted to match a like calculated state where there is one. For a bulky precursor that is bonded or reacting on an insulator's layer, that shift instead comes from fits of ours to how tightly its structure is held, made on about 4,000 calculated states. With each face left out in turn, they miss those states' thermal part by 5% on average (about threefold in a rate at 250 °C). They're less sure in the most crowded states, and at a top that is no saddle. Every site is taken to cover 0.2 nm², to match the calculated one, to ignore its neighbours and to trap each molecule that strikes it while it's empty. Desorption follows from that by detailed balance. “At once” marks a constant over kT/h, about 10¹³ s⁻¹, where this theory fails and no spread is given. A reaction's rate is how fast an unreacted site is converted for good, if that were its only reaction. A product can fall back until its by-product leaves, or until a further step uses it up, which is assumed to take a second. Only the time that a site spends unreacted is counted, so a rate can exceed that step's. The rate includes the wait for a molecule, so it can't exceed the collisions, and methods that all reach that limit may still differ on the barrier. Tunnelling, other conformers and a weakly bound molecule's free gliding are left out, so the spread isn't the whole error. These are single steps on an ideal face, and not rates of growth."}, "known_errors": ["This method's transition states missed our check against measurements: r²SCAN+rVV10 put 18 of 19, mostly of small molecules on silicon and metals, lower against the gas than experiments do, and was off by 0.38 eV on average (76% of their mean size, or 3.7 decades in a rate at 250 °C), and rev-vdW-DF2 by 0.30 eV (59%). A second check judged r²SCAN+rVV10's mean errors by pass marks that we fixed beforehand. Its measurements are mostly of small molecules, and its desorptions mostly of weakly bound ones, near 200 K. The 55 free-energy barriers to desorption from metals were 22% off, mostly too high, which passes, but is no better than guessing one value for all (rev-vdW-DF2 was 30% off, mostly too low, and misses). Without Au and Ag r²SCAN+rVV10's error is 32%, which would miss. The 31 on bare oxides and graphite were 18% off, which passes (rev-vdW-DF2 was 29% off, and misses). The 20 prefactors of desorption were 1.5 decades off, mostly too high, which only just passes, but is no better than guessing one value for all. The 16 free-energy barriers to a first reaction on metals were 26% off, mostly too low, which misses (rev-vdW-DF2 was 26% off, mostly too low, and misses). The 14 free-energy barriers to a layer's decomposition on metals were 51% off, mostly too high, which misses, and is no better than guessing one value for all (rev-vdW-DF2 was 50% off, and misses). The worst was four times too high, in a perfect layer that left its fragments no free site, and 3 more layers gave no value. The 10 chances that a precursor reacts at a collision were 4.2 decades off, too high in 8, which misses, and is no better than guessing one value for all (rev-vdW-DF2 was 4.0 decades off, too high in 8, and misses). About half of those references are our estimates from the dose that saturates a face, whereas the calculation is for its best site. The 12 chances that H₂ or CH₄ reacts at a collision with a metal were 1.6 decades off, too high in 12, which passes (rev-vdW-DF2 was 1.0 decades off, too high in 10, and passes). The 43 full layers' densities were 27% off, which misses. On metals the outcome was right for 42 of 43 molecules that react on heating, and 18 of 27 that leave whole, which misses. Another 5 of its slowest cases hadn't ended. No rate was checked for a precursor of Mo, Ru or Hf, on a native oxide, or for any precursor on a layer.", "The layer is one packing in a small periodic cell, on an ideal slab, and a missing molecule repeats in every cell. A real layer has a range of gaps, and boundaries and dirt, and can spread aside to make room. A co-reactant can also change it, as by hydrolysing a silane's remaining ligands. So these numbers don't say whether a real film grows. No barrier in a layer has been checked against a measurement.", "Forty cases on layers were searched again, from another seed and with twice the effort. In r²SCAN+rVV10, 76 bound states moved by 0.06 eV on average (5% of the binding), and three were lower by 0.2 to 0.9 eV. 126 reactions' tops moved by 0.15 eV (13% of their mean distance from the gas's level): 12 were lower by 0.2 to 1.3 eV, and 14 higher by 0.2 to 1.0. So the fastest rate at 250 °C moved over a hundredfold on 17 of 75 faces. Both searches share their potentials and their rules for sites, and can miss the same path.", "Outside the rates, energies are electronic ones, extrapolated to no smearing, with no zero-point, thermal or entropy terms and no spin–orbit coupling. They hold for this slab and coverage, and the slab's size wasn't varied for this case.", "These are calculated steps on ideal slabs, and no forecast of whether or where a film grows, even where the methods agree. A rule that we built on such steps called 22 of 50 published cases of selective deposition rightly (44%), where always saying “no selectivity” gets 25."], "doubts": ["This is one patch of 1.2 nm² of one glass, whose sites differ from each other and from other patches'."], "on_the_full_layer": {"the_layer_alone": {"room_above_the_roomiest_site_Å": 3.7, "gap_eV": {"r²SCAN+rVV10": 4.33, "HSE06-D3(BJ)": 5.31}, "band_edges_from_the_vacuum_eV": {"r²SCAN+rVV10": {"highest_filled": -5.4, "lowest_empty": -1.07}, "HSE06-D3(BJ)": {"highest_filled": -6.08, "lowest_empty": -0.78}}, "dipole_e_Å": 0.68}, "binding": {"value": {"quantity": "adsorption energy of the whole precursor, which is negative where it binds", "eV": {"r²SCAN+rVV10": -0.55, "HSE06-D3(BJ)": -0.75, "optB88-vdW": -0.73, "rev-vdW-DF2": -0.49, "ωB97M-V": -0.65}, "agreement": "The slab's 5 methods with dispersion agree on the sign, and span 0.26 eV, or 47% of r²SCAN+rVV10's value."}, "held_by": "no bond or hydrogen bond, going by distances", "shortest_distances_Å": {"its Cl to the face's H": 2.77}, "height_of_its_Hf_above_the_undisturbed_layer's_highest_heavy_atom_Å": 0.9, "bader_charge_of_the_bound_molecule_e": 0.0}, "reactions": [{"sort": "exchange of its C₅H₅ with the face's O–H", "equation": "O–H* + HfCpCl₃ → O–HfCl₃* + CpH", "outcome": "DFT converged a saddle, which in the learned potential leads from the whole precursor to the products. On the way in between the inhibitors, the potential found no hump that lay above both its own top of the reaction and a level 1.1 eV under the gas.", "values": [{"quantity": "energy of the saddle, from the layer and the gas apart", "eV": {"r²SCAN+rVV10": 0.68, "HSE06-D3(BJ)": 0.64, "optB88-vdW": 0.56, "rev-vdW-DF2": 0.93, "ωB97M-V": 0.67}, "agreement": "The slab's 5 methods with dispersion agree on the sign, and span 0.37 eV, or 54% of r²SCAN+rVV10's value."}, {"quantity": "barrier, from the bound precursor to the saddle", "eV": {"r²SCAN+rVV10": 1.23, "HSE06-D3(BJ)": 1.39, "optB88-vdW": 1.29, "rev-vdW-DF2": 1.42, "ωB97M-V": 1.32}, "agreement": "The slab's 5 methods with dispersion span 0.19 eV, or 15% of r²SCAN+rVV10's value."}, {"quantity": "that top less the same reaction's on the clean face, each from its own reactants apart, in its own cell and at its own best site, which needn't be the same one", "eV": {"r²SCAN+rVV10": 1.92, "HSE06-D3(BJ)": 1.95, "optB88-vdW": 1.72, "rev-vdW-DF2": 1.84, "ωB97M-V": 1.8}, "agreement": "The slab's 5 methods with dispersion agree on the sign, and span 0.23 eV, or 12% of r²SCAN+rVV10's value."}, {"quantity": "reaction energy with all the products on the surface, from the layer and the gas apart", "eV": {"r²SCAN+rVV10": -0.82, "HSE06-D3(BJ)": -1.07, "optB88-vdW": -1.08, "rev-vdW-DF2": -0.58, "ωB97M-V": -1.04}, "agreement": "The slab's 5 methods with dispersion agree on the sign, and span 0.50 eV, or 61% of r²SCAN+rVV10's value."}, {"quantity": "reaction energy with its last product in the gas, from the layer and the gas apart", "eV": {"r²SCAN+rVV10": -0.15, "HSE06-D3(BJ)": -0.35, "optB88-vdW": -0.37, "rev-vdW-DF2": -0.09, "ωB97M-V": -0.24}, "agreement": "The slab's 5 methods with dispersion agree on the sign, and span 0.28 eV, or 187% of r²SCAN+rVV10's value."}], "states": [{"state": "the reaction's top", "energy_eV": 0.68, "lengths_Å": {"H100–C141": 1.25, "Hf140–O99": 2.01, "O99–H100": 1.48, "Hf140–C141": 2.57, "Hf140–C142": 2.73, "Hf140–C143": 2.75, "Hf140–C144": 2.66, "Hf140–C145": 2.55}, "height_of_its_Hf_above_the_undisturbed_layer's_highest_heavy_atom_Å": -2.1, "bonded_neighbours_Å": {"O99": "Hf140 2.01, Hf71 2.08", "H100": "C141 1.25, Hf140 2.14", "Hf140": "O99 2.01, H100 2.14, Cl151 2.37, Cl152 2.44, Cl153 2.46, C145 2.55, C141 2.57, C144 2.66, C142 2.73, C143 2.75", "C141": "H146 1.10, H100 1.25, C142 1.46, C145 1.47, Hf140 2.57"}, "bader_charges_e": {"O99": -1.26, "H100": 0.3, "Hf140": 2.47, "C141": -0.26}, "gap_eV": {"r²SCAN+rVV10": 2.73, "HSE06-D3(BJ)": 3.72}, "dipole_e_Å": 0.33}, {"state": "the products on the surface", "energy_eV": -0.82, "lengths_Å": {"H100–C141": 1.1, "Hf140–O99": 1.88, "O99–H100": 5.36, "Hf140–C141": 5.45, "Hf140–C142": 5.22, "Hf140–C143": 5.95, "Hf140–C144": 4.58, "Hf140–C145": 4.22}, "height_of_its_Hf_above_the_undisturbed_layer's_highest_heavy_atom_Å": -3.2, "bonded_neighbours_Å": {"O99": "Hf140 1.88, Hf71 2.06", "H100": "C141 1.10", "Hf140": "O99 1.88, O80 2.29, Cl153 2.36, Cl151 2.38, Cl152 2.43", "C141": "H146 1.10, H100 1.10, C145 1.49, C142 1.49"}, "bader_charges_e": {"O99": -1.23, "H100": 0.03, "Hf140": 2.49, "C141": 0.0}, "gap_eV": {"r²SCAN+rVV10": 3.5, "HSE06-D3(BJ)": 4.34}, "dipole_e_Å": 0.21}, {"state": "the surface without what leaves", "energy_eV": -0.15, "lengths_Å": {"Hf140–O99": 1.85}, "height_of_its_Hf_above_the_undisturbed_layer's_highest_heavy_atom_Å": -2.5, "bonded_neighbours_Å": {"O99": "Hf140 1.85, Hf71 2.09", "Hf140": "O99 1.85, Cl153 2.34, Cl151 2.34, Cl152 2.36"}, "bader_charges_e": {"O99": -1.24, "Hf140": 2.44}, "gap_eV": {"r²SCAN+rVV10": 3.86, "HSE06-D3(BJ)": 4.89}, "dipole_e_Å": 0.38}]}, {"sort": "exchange of its Cl with the face's O–H", "equation": "O–H* + HfCpCl₃ → O–Hf(C₅H₅)Cl₂* + HCl"}, {"sort": "an attack across the Si–O bond that anchors the inhibitor", "equation": "O–[C₄H₁₂NSi]* + HfCpCl₃ → O–Hf(C₅H₅)Cl₂* + [C₄H₁₂NSi]Cl"}], "not_searched": ["The clean face's reaction HfCpCl₃ → Hf(C₅H₅)Cl₂* + Cl* wasn't searched here."], "rates": {"celsius": [150, 250, 350], "gas_pressure_Pa": 10, "log10_collisions_with_a_site_per_second": [4.1, 4.1, 4.1], "the_whole_molecule": {"vibrations": "estimated", "entropy_of_adsorption_J_per_mol_K_at_250_C_and_1_bar": -189, "desorption": {"log10_rate_constant_per_second": {"r²SCAN+rVV10": [12.5, "at once", "at once"], "rev-vdW-DF2": ["at once", "at once", "at once"], "optB88-vdW": [10.4, 11.8, 12.7], "HSE06-D3(BJ)": [10.2, 11.7, 12.6], "ωB97M-V": [11.3, 12.6, "at once"]}}, "log10_share_of_sites_taken_if_it_did_not_react": {"r²SCAN+rVV10": [-8.4, -9.4, -10.1], "rev-vdW-DF2": [-9.1, -10.0, -10.6], "optB88-vdW": [-6.2, -7.7, -8.7], "HSE06-D3(BJ)": [-6.1, -7.6, -8.6], "ωB97M-V": [-7.2, -8.5, -9.3], "spread": [3.0, 2.4, 2.0]}}, "reactions": [{"equation": "O–H* + HfCpCl₃ → O–HfCl₃* + CpH", "vibrations": "estimated", "over_its_transition_state_from_the_bound_molecule": {"log10_prefactor_per_second_at_250_C": 11.6, "log10_rate_constant_per_second": {"r²SCAN+rVV10": [-2.0, 0.6, 2.4], "rev-vdW-DF2": [-4.2, -1.2, 0.9], "optB88-vdW": [-2.6, 0.1, 1.9], "HSE06-D3(BJ)": [-3.8, -0.9, 1.1], "ωB97M-V": [-3.1, -0.3, 1.6], "spread": [2.2, 1.8, 1.5]}}, "log10_rate_per_site_per_second_if_it_were_the_only_reaction": {"r²SCAN+rVV10": [-10.3, -8.8, -7.8], "rev-vdW-DF2": [-13.3, -11.2, -9.8], "optB88-vdW": [-8.9, -7.6, -6.8], "HSE06-D3(BJ)": [-9.9, -8.4, -7.4], "ωB97M-V": [-10.3, -8.8, -7.7], "spread": [4.4, 3.6, 3.0]}}, {"equation": "O–H* + HfCpCl₃ → O–Hf(C₅H₅)Cl₂* + HCl"}, {"equation": "O–[C₄H₁₂NSi]* + HfCpCl₃ → O–Hf(C₅H₅)Cl₂* + [C₄H₁₂NSi]Cl, where the inhibitor's group is in square brackets", "vibrations": "estimated", "over_its_transition_state_from_the_bound_molecule": {"log10_prefactor_per_second_at_250_C": 11.4, "log10_rate_constant_per_second": {"r²SCAN+rVV10": [-13.0, -8.3, -5.2], "rev-vdW-DF2": [-12.8, -8.2, -5.0], "optB88-vdW": [-12.3, -7.8, -4.7], "HSE06-D3(BJ)": [-13.8, -9.0, -5.7], "ωB97M-V": [-11.8, -7.4, -4.4], "spread": [2.0, 1.6, 1.3]}}, "log10_rate_per_site_per_second_if_it_were_the_only_reaction": {"r²SCAN+rVV10": [-21.3, -17.8, -15.3], "rev-vdW-DF2": [-21.9, -18.2, -15.7], "optB88-vdW": [-18.5, -15.5, -13.4], "HSE06-D3(BJ)": [-19.9, -16.6, -14.3], "ωB97M-V": [-19.0, -15.9, -13.7], "spread": [3.4, 2.7, 2.3]}}]}}, "on_the_layer_with_one_molecule_missing": {"the_layer_alone": {"room_above_the_roomiest_site_Å": 5.7, "gap_eV": {"r²SCAN+rVV10": 4.3, "HSE06-D3(BJ)": 5.3}, "band_edges_from_the_vacuum_eV": {"r²SCAN+rVV10": {"highest_filled": -5.47, "lowest_empty": -1.17}, "HSE06-D3(BJ)": {"highest_filled": -6.18, "lowest_empty": -0.87}}, "dipole_e_Å": 0.61}, "binding": {"value": {"quantity": "adsorption energy of the whole precursor, which is negative where it binds", "eV": {"r²SCAN+rVV10": -1.31, "HSE06-D3(BJ)": -1.63, "optB88-vdW": -1.31, "rev-vdW-DF2": -0.98, "ωB97M-V": -1.43}, "agreement": "The slab's 5 methods with dispersion agree on the sign, and span 0.65 eV, or 50% of r²SCAN+rVV10's value."}, "held_by": "bonding of its Hf to the face's O, bonding of its Cl to the face's Hf and hydrogen bonding of its Cl to the face's H", "shortest_distances_Å": {"its Cl to the face's H": 2.1, "its Cl to the face's Hf": 3.04, "its Hf to the face's O": 2.02}, "height_of_its_Hf_above_the_undisturbed_layer's_highest_heavy_atom_Å": -3.0, "bader_charge_of_the_bound_molecule_e": -0.15, "changes_among_the_surface's_own_bonds": "Hf64–O83 parted"}, "reactions": [{"sort": "exchange of its C₅H₅ with the face's O–H", "equation": "O–H* + HfCpCl₃ → O–HfCl₃* + CpH", "outcome": "DFT converged a saddle. On the way in between the inhibitors, the potential found no hump that lay above both its own top of the reaction and a level 1.1 eV under the gas.", "doubts": ["Some of these results are doubtful; see the notes after them."], "values": [{"quantity": "energy of the saddle, from the layer and the gas apart", "eV": {"r²SCAN+rVV10": -0.9, "HSE06-D3(BJ)": -1.12, "optB88-vdW": -0.89, "rev-vdW-DF2": -0.56, "ωB97M-V": -1.09}, "agreement": "The slab's 5 methods with dispersion agree on the sign, and span 0.56 eV, or 62% of r²SCAN+rVV10's value."}, {"quantity": "barrier, from the bound precursor to the saddle", "eV": {"r²SCAN+rVV10": 0.4, "HSE06-D3(BJ)": 0.52, "optB88-vdW": 0.42, "rev-vdW-DF2": 0.42, "ωB97M-V": 0.34}, "agreement": "The slab's 5 methods with dispersion span 0.18 eV, or 45% of r²SCAN+rVV10's value."}, {"quantity": "that top less the same reaction's on the clean face, each from its own reactants apart, in its own cell and at its own best site, which needn't be the same one", "eV": {"r²SCAN+rVV10": 0.33, "HSE06-D3(BJ)": 0.19, "optB88-vdW": 0.28, "rev-vdW-DF2": 0.35, "ωB97M-V": 0.04}, "agreement": "The slab's 5 methods with dispersion agree on the sign, and span 0.31 eV, or 94% of r²SCAN+rVV10's value."}, {"quantity": "reaction energy with all the products on the surface, from the layer and the gas apart", "eV": {"r²SCAN+rVV10": -1.5, "HSE06-D3(BJ)": -1.85, "optB88-vdW": -1.66, "rev-vdW-DF2": -1.2, "ωB97M-V": -1.6}, "agreement": "The slab's 5 methods with dispersion agree on the sign, and span 0.65 eV, or 43% of r²SCAN+rVV10's value."}, {"quantity": "reaction energy with its last product in the gas, from the layer and the gas apart", "eV": {"r²SCAN+rVV10": -0.67, "HSE06-D3(BJ)": -0.86, "optB88-vdW": -0.75, "rev-vdW-DF2": -0.53, "ωB97M-V": -0.66}, "agreement": "The slab's 5 methods with dispersion agree on the sign, and span 0.33 eV, or 49% of r²SCAN+rVV10's value."}], "states": [{"state": "the reaction's top", "energy_eV": -0.9, "lengths_Å": {"H95–C124": 2.98, "Hf123–O94": 2.9, "O94–H95": 0.96, "Hf123–C124": 2.54, "Hf123–C125": 2.54, "Hf123–C126": 2.55, "Hf123–C127": 2.57, "Hf123–C128": 2.55}, "height_of_its_Hf_above_the_undisturbed_layer's_highest_heavy_atom_Å": -3.2, "other_changes_among_the_surface's_own_bonds": "O72–H99 parted", "bonded_neighbours_Å": {"O94": "H95 0.96, Hf84 2.08", "H95": "O94 0.96", "Hf123": "O83 2.12, O82 2.39, Cl135 2.46, Cl136 2.48, Cl134 2.80, C125 2.54, C124 2.54, C126 2.55, C128 2.55, C127 2.57", "C124": "H129 1.08, C125 1.41, C128 1.41, Hf123 2.54"}, "bader_charges_e": {"O94": -1.29, "H95": 0.58, "Hf123": 2.45, "C124": -0.15}, "gap_eV": {"r²SCAN+rVV10": 4.23, "HSE06-D3(BJ)": 5.09}, "dipole_e_Å": 0.59}, {"state": "the products on the surface", "energy_eV": -1.5, "lengths_Å": {"H95–C124": 1.1, "Hf123–O94": 1.92, "O94–H95": 6.53, "Hf123–C124": 7.27, "Hf123–C125": 5.78, "Hf123–C126": 5.57, "Hf123–C127": 5.52, "Hf123–C128": 6.18}, "height_of_its_Hf_above_the_undisturbed_layer's_highest_heavy_atom_Å": -3.4, "other_changes_among_the_surface's_own_bonds": "Hf55–O94 and O72–H99 parted", "bonded_neighbours_Å": {"O94": "Hf123 1.92, Hf84 2.03", "H95": "C124 1.10", "Hf123": "O94 1.92, O83 2.14, O82 2.31, Cl135 2.40, Cl136 2.44, Cl134 2.56", "C124": "H129 1.10, H95 1.10, C128 1.49, C125 1.49"}, "bader_charges_e": {"O94": -1.24, "H95": 0.07, "Hf123": 2.56, "C124": 0.0}, "gap_eV": {"r²SCAN+rVV10": 3.78, "HSE06-D3(BJ)": 4.59}, "dipole_e_Å": 0.39}, {"state": "the surface without what leaves", "energy_eV": -0.67, "lengths_Å": {"Hf123–O94": 1.92}, "height_of_its_Hf_above_the_undisturbed_layer's_highest_heavy_atom_Å": -3.3, "other_changes_among_the_surface's_own_bonds": "Hf55–O94 and O72–H99 parted", "bonded_neighbours_Å": {"O94": "Hf123 1.92, Hf84 2.01", "Hf123": "O94 1.92, O83 2.18, O82 2.31, Cl135 2.40, Cl136 2.42, Cl134 2.59"}, "bader_charges_e": {"O94": -1.24, "Hf123": 2.56}, "gap_eV": {"r²SCAN+rVV10": 4.35, "HSE06-D3(BJ)": 5.44}, "dipole_e_Å": 0.32}], "notes_on_the_results": {"doubts": ["Its saddle wasn't followed down to the reactants and the products.", "Bonds that the equation doesn't show have changed in the reaction's top (H99–N115 formed), and its energy includes that.", "Bonds that the equation doesn't show have changed in the products on the surface (H99–N115 formed), and its energy includes that.", "In the products on the surface, 1 of the layer's groups had risen over 1.5 Å from the face. Its energy includes that, but no barrier to it was calculated.", "Bonds that the equation doesn't show have changed in the surface without what leaves (H99–N115 formed), and its energy includes that."]}}, {"sort": "exchange of its Cl with the face's O–H", "equation": "O–H* + HfCpCl₃ → O–Hf(C₅H₅)Cl₂* + HCl"}, {"sort": "an attack across the Si–O bond that anchors the inhibitor", "equation": "O–[C₄H₁₂NSi]* + HfCpCl₃ → O–Hf(C₅H₅)Cl₂* + [C₄H₁₂NSi]Cl", "outcome": "DFT converged a saddle, which in the learned potential leads from the whole precursor to the products. On the way in between the inhibitors, the potential found no hump that lay above both its own top of the reaction and a level 1.1 eV under the gas.", "values": [{"quantity": "energy of the saddle, from the layer and the gas apart", "eV": {"r²SCAN+rVV10": 1.09, "HSE06-D3(BJ)": 0.99, "optB88-vdW": 0.93, "rev-vdW-DF2": 1.15, "ωB97M-V": 1.03}, "agreement": "The slab's 5 methods with dispersion agree on the sign, and span 0.22 eV, or 20% of r²SCAN+rVV10's value."}, {"quantity": "barrier, from the bound precursor to the saddle", "eV": {"r²SCAN+rVV10": 2.4, "HSE06-D3(BJ)": 2.63, "optB88-vdW": 2.24, "rev-vdW-DF2": 2.13, "ωB97M-V": 2.45}, "agreement": "The slab's 5 methods with dispersion span 0.50 eV, or 21% of r²SCAN+rVV10's value."}, {"quantity": "reaction energy with all the products on the surface, from the layer and the gas apart", "eV": {"r²SCAN+rVV10": -0.5, "HSE06-D3(BJ)": -0.73, "optB88-vdW": -0.67, "rev-vdW-DF2": -0.37, "ωB97M-V": -0.62}, "agreement": "The slab's 5 methods with dispersion agree on the sign, and span 0.36 eV, or 72% of r²SCAN+rVV10's value."}, {"quantity": "reaction energy with its last product in the gas, from the layer and the gas apart", "eV": {"r²SCAN+rVV10": 0.31, "HSE06-D3(BJ)": 0.26, "optB88-vdW": 0.3, "rev-vdW-DF2": 0.29, "ωB97M-V": 0.27}, "agreement": "The slab's 5 methods with dispersion agree on the sign, and span 0.05 eV, or 16% of r²SCAN+rVV10's value."}], "states": [{"state": "the reaction's top", "energy_eV": 1.09, "lengths_Å": {"Si105–Cl134": 2.27, "Hf123–O103": 1.96, "Si105–O103": 2.37, "Hf123–Cl134": 2.75}, "height_of_its_Hf_above_the_undisturbed_layer's_highest_heavy_atom_Å": -0.9, "bonded_neighbours_Å": {"O103": "Hf123 1.96, Hf55 2.17", "Si105": "N115 1.79, C110 1.86, C106 1.89, Cl134 2.27", "Hf123": "O103 1.96, Cl136 2.40, Cl135 2.42, Cl134 2.75, C127 2.47, C126 2.50, C128 2.54, C125 2.59, C124 2.62", "Cl134": "Si105 2.27, Hf123 2.75"}, "bader_charges_e": {"O103": -1.32, "Si105": 2.93, "Hf123": 2.41, "Cl134": -0.75}, "gap_eV": {"r²SCAN+rVV10": 2.98, "HSE06-D3(BJ)": 4.01}, "dipole_e_Å": 0.84}, {"state": "the products on the surface", "energy_eV": -0.5, "lengths_Å": {"Si105–Cl134": 2.08, "Hf123–O103": 1.9, "Si105–O103": 4.8, "Hf123–Cl134": 4.88}, "height_of_its_Hf_above_the_undisturbed_layer's_highest_heavy_atom_Å": -0.9, "bonded_neighbours_Å": {"O103": "Hf123 1.90, Hf55 2.06", "Si105": "N115 1.74, C110 1.85, C106 1.86, Cl134 2.08", "Hf123": "O103 1.90, Cl135 2.37, Cl136 2.39, C126 2.47, C127 2.47, C125 2.49, C128 2.54, C124 2.55", "Cl134": "Si105 2.08"}, "bader_charges_e": {"O103": -1.27, "Si105": 3.02, "Hf123": 2.39, "Cl134": -0.8}, "gap_eV": {"r²SCAN+rVV10": 3.66, "HSE06-D3(BJ)": 4.72}, "dipole_e_Å": 0.52}, {"state": "the surface without what leaves", "energy_eV": 0.31, "lengths_Å": {"Hf123–O103": 1.88}, "height_of_its_Hf_above_the_undisturbed_layer's_highest_heavy_atom_Å": -1.0, "bonded_neighbours_Å": {"O103": "Hf123 1.88, Hf55 2.04", "Hf123": "O103 1.88, Cl135 2.36, Cl136 2.39, C126 2.48, C127 2.48, C128 2.49, C125 2.52, C124 2.53"}, "bader_charges_e": {"O103": -1.27, "Hf123": 2.39}, "gap_eV": {"r²SCAN+rVV10": 4.15, "HSE06-D3(BJ)": 5.19}, "dipole_e_Å": 0.17}]}], "not_searched": ["The clean face's reaction HfCpCl₃ → Hf(C₅H₅)Cl₂* + Cl* wasn't searched here."], "rates": {"celsius": [150, 250, 350], "gas_pressure_Pa": 10, "log10_collisions_with_a_site_per_second": [4.1, 4.1, 4.1], "the_whole_molecule": {"vibrations": "estimated", "entropy_of_adsorption_J_per_mol_K_at_250_C_and_1_bar": -211, "desorption": {"log10_prefactor_per_second_at_250_C": 18.9, "arrhenius_activation_energy_eV_at_250_C": {"r²SCAN+rVV10": 1.22, "rev-vdW-DF2": 0.89, "optB88-vdW": 1.22, "HSE06-D3(BJ)": 1.54, "ωB97M-V": 1.34}, "log10_rate_constant_per_second": {"r²SCAN+rVV10": [4.3, 7.1, 9.0], "rev-vdW-DF2": [8.3, 10.3, 11.7], "optB88-vdW": [4.3, 7.1, 9.0], "HSE06-D3(BJ)": [0.5, 4.0, 6.4], "ωB97M-V": [2.9, 6.0, 8.0], "spread": [7.8, 6.3, 5.3]}}, "log10_share_of_sites_taken_if_it_did_not_react": {"r²SCAN+rVV10": [-0.4, -3.0, -5.0], "rev-vdW-DF2": [-4.1, -6.2, -7.6], "optB88-vdW": [-0.4, -3.0, -4.9], "HSE06-D3(BJ)": [0.0, -0.3, -2.3], "ωB97M-V": [0.0, -1.9, -4.0], "spread": [4.1, 5.9, 5.3]}}, "reactions": [{"equation": "O–H* + HfCpCl₃ → O–HfCl₃* + CpH", "vibrations": "calculated and estimated", "over_its_transition_state_from_the_bound_molecule": {"log10_prefactor_per_second_at_250_C": 12.2, "log10_rate_constant_per_second": {"r²SCAN+rVV10": [7.0, 8.0, 8.7], "rev-vdW-DF2": [6.8, 7.9, 8.5], "optB88-vdW": [6.8, 7.8, 8.5], "HSE06-D3(BJ)": [5.7, 6.9, 7.8], "ωB97M-V": [7.8, 8.6, 9.2], "spread": [2.1, 1.7, 1.4]}}, "log10_rate_per_site_per_second_if_it_were_the_only_reaction": {"r²SCAN+rVV10": [4.1, 4.0, 3.6], "rev-vdW-DF2": [2.7, 1.6, 0.9], "optB88-vdW": [4.1, 4.0, 3.5], "HSE06-D3(BJ)": [4.1, 4.1, 4.0], "ωB97M-V": [4.1, 4.1, 4.0], "spread": [1.4, 2.5, 3.1]}}, {"equation": "O–H* + HfCpCl₃ → O–Hf(C₅H₅)Cl₂* + HCl"}, {"equation": "O–[C₄H₁₂NSi]* + HfCpCl₃ → O–Hf(C₅H₅)Cl₂* + [C₄H₁₂NSi]Cl, where the inhibitor's group is in square brackets", "vibrations": "estimated", "over_its_transition_state_from_the_bound_molecule": {"log10_prefactor_per_second_at_250_C": 12.7, "log10_rate_constant_per_second": {"r²SCAN+rVV10": [-15.9, -10.4, -6.7], "rev-vdW-DF2": [-12.6, -7.8, -4.5], "optB88-vdW": [-14.0, -8.9, -5.4], "HSE06-D3(BJ)": [-18.6, -12.6, -8.5], "ωB97M-V": [-16.5, -10.9, -7.1], "spread": [6.0, 4.8, 4.0]}}, "log10_rate_per_site_per_second_if_it_were_the_only_reaction": {"r²SCAN+rVV10": [-16.3, -13.5, -11.7], "rev-vdW-DF2": [-16.8, -14.0, -12.1], "optB88-vdW": [-14.4, -11.9, -10.4], "HSE06-D3(BJ)": [-18.6, -12.9, -10.9], "ωB97M-V": [-16.5, -12.9, -11.1], "spread": [4.2, 2.1, 1.7]}}]}}, "run_times": ["annealing of the layer with the learned potential PET-MAD and D3(BJ), 2 runs (122 to 139 atoms): 236 to 352 s each on 16 vCPUs (AMD EPYC).", "search for the precursor's poses on the layer with the learned potential PET-MAD and D3(BJ), 2 runs (136 to 153 atoms): 660 to 673 s each on 16 vCPUs (AMD EPYC).", "search for the precursor's reaction in the layer with the learned potential PET-MAD and D3(BJ), 6 runs (136 to 153 atoms): 2,215 to 3,396 s each on 16 vCPUs (AMD EPYC, Intel Xeon).", "r²SCAN+rVV10 relaxation of a molecule in the DFT code, with the learned potential PET-MAD choosing the steps, 5 runs (2 to 19 atoms): 15 to 64 s each on 8 vCPUs (AMD EPYC).", "r²SCAN+rVV10 single point of a molecule in the DFT code, with a search for lower electronic states, 5 runs (2 to 19 atoms): 16 to 63 s each on 8 vCPUs (AMD EPYC).", "r²SCAN+rVV10 relaxation, with the learned potential PET-MAD choosing the steps, 25 runs (117 to 153 atoms): 28 to 317 s each on 16 vCPUs (AMD EPYC, Intel Xeon).", "anneals by molecular dynamics, and relaxations with a learned potential, and not DFT, 8 runs (136 to 153 atoms): 135 to 195 s each on one shared H100.", "r²SCAN+rVV10 single point, with a search for lower electronic states, 22 runs (117 to 153 atoms): 110 to 600 s each on 16 vCPUs (AMD EPYC, Intel Xeon).", "r²SCAN+rVV10 search for a saddle in the DFT code, with the learned potential PET-MAD choosing the steps, 6 runs (136 to 153 atoms): 177 to 1,819 s each on 16 vCPUs (AMD EPYC, Intel Xeon).", "rev-vdW-DF2 single point, with a search for lower electronic states, 3 runs (122 to 153 atoms): 73 to 194 s each on 16 vCPUs (AMD EPYC, Intel Xeon).", "optB88-vdW single point, with a search for lower electronic states, 3 runs (122 to 153 atoms): 61 to 153 s each on 16 vCPUs (AMD EPYC, Intel Xeon).", "HSE06-D3(BJ) single point, with a search for lower electronic states, 2 runs (122 to 139 atoms): 25 to 28 s each on one H100.", "ωB97M-V single point, with a search for lower electronic states, 2 runs (122 to 139 atoms): 45 to 52 s each on one H100.", "rev-vdW-DF2 single point of a molecule in the DFT code, with a search for lower electronic states, 5 runs (2 to 19 atoms): 15 to 131 s each on 8 vCPUs (AMD EPYC, Intel Xeon).", "optB88-vdW single point of a molecule in the DFT code, with a search for lower electronic states, 5 runs (2 to 19 atoms): 11 to 129 s each on 8 vCPUs (AMD EPYC, Intel Xeon).", "HSE06-D3(BJ) single point of a molecule in the DFT code, with a search for lower electronic states (14 atoms): 14 s on one H100.", "ωB97M-V single point of a molecule in the DFT code, with a search for lower electronic states (14 atoms): 28 s on one H100.", "HSE06-D3(BJ) single point of a molecule in the DFT code, with a search for lower electronic states, 2 runs (2 to 11 atoms): 14 to 21 s each on 8 vCPUs (AMD EPYC).", "ωB97M-V single point of a molecule in the DFT code, with a search for lower electronic states, 2 runs (2 to 11 atoms): 35 to 65 s each on 8 vCPUs (AMD EPYC).", "HSE06-D3(BJ) single point of a molecule in the DFT code, with a search for lower electronic states, 2 runs (19 atoms): 65 to 70 s each on 16 vCPUs (Intel Xeon).", "ωB97M-V single point of a molecule in the DFT code, with a search for lower electronic states, 2 runs (19 atoms): 146 to 200 s each on 16 vCPUs (Intel Xeon).", "rev-vdW-DF2 single points on 9 structures in the DFT code, with a search for lower electronic states (153 atoms): 719 s on 16 vCPUs (AMD EPYC).", "optB88-vdW single points on 9 structures in the DFT code, with a search for lower electronic states (153 atoms): 1,465 s on 16 vCPUs (Intel Xeon).", "HSE06-D3(BJ) single points on 9 structures in the DFT code, with a search for lower electronic states (153 atoms): 5,282 s on 16 vCPUs (AMD EPYC).", "ωB97M-V single points on 9 structures in the DFT code, with a search for lower electronic states (153 atoms): 34,389 s on 16 vCPUs (Intel Xeon).", "r²SCAN+rVV10 held relaxation, with the learned potential PET-MAD choosing the steps, 3 runs (136 to 153 atoms): 62 to 199 s each on 16 vCPUs (AMD EPYC, Intel Xeon).", "rev-vdW-DF2 single points on 10 structures in the DFT code, with a search for lower electronic states (136 atoms): 677 s on 16 vCPUs (AMD EPYC).", "optB88-vdW single points on 10 structures in the DFT code, with a search for lower electronic states (136 atoms): 2,063 s on 16 vCPUs (Intel Xeon).", "HSE06-D3(BJ) single points on 10 structures in the DFT code, with a search for lower electronic states (136 atoms): 13,037 s on 16 vCPUs (Intel Xeon).", "a run of the DFT code that needed more memory (136 atoms): 13,055 s on 16 vCPUs (AMD EPYC).", "ωB97M-V single points on 10 structures in the DFT code, with a search for lower electronic states (136 atoms): 8,718 s on 32 vCPUs (AMD EPYC).", "r²SCAN+rVV10 force constants by finite differences in the DFT code, 3 runs (122 to 136 atoms): 936 to 2,834 s each on 16 vCPUs (AMD EPYC, Intel Xeon).", "r²SCAN+rVV10 force constants by finite differences in the DFT code (14 atoms): 839 s on 8 vCPUs (Intel Xeon).", "search for the precursor's way in between the inhibitors with the learned potential PET-MAD and D3(BJ) (153 atoms): 1,542 s on 16 vCPUs (Intel Xeon).", "HSE06-D3(BJ) single point, with a search for lower electronic states (153 atoms): 1,365 s on 16 vCPUs (Intel Xeon).", "ωB97M-V single point, with a search for lower electronic states (153 atoms): 1,703 s on 16 vCPUs (AMD EPYC)."]}